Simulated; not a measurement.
{"formula": "Sr3P3N7", "space_group": "P2/c", "property": "vacancy", "of": {"defect": "N vacancy", "site": ["N", "4g", 0.3267, 0.014, 0.0996], "charge": 0}, "method": {"name": "r²SCAN supercell, relaxed in a fixed cell", "program": "dft", "known_error": "In 25 pure metals the vacancy's energy was 0.3 eV from the measured one on average and up to 1.1 eV off, and five vacancies other than O's in compounds with a gap were 0.2 to 1.1 eV too low; no alloy or metallic compound was checked, and of magnetic compounds only two oxides, whose O vacancies were 0.3 and 0.9 eV too high."}, "notes": ["It is in a supercell of 78 atoms that repeats every 10.1 Å.", "In the compound the chemical potential of N is at most its element's, and wherever it is lower, the vacancy costs less by as much.", "Only the neutral defect was calculated, though in a crystal with a gap a charged one may cost less.", "An element's sites are numbered in the order in which the structure lists them.", "The remaining notes are on the crystal's structure and ground state.", "The gap in r²SCAN is typically 20 to 30% too narrow, by our tests."], "values": {"formation_energy_with_its_atom_put_in_its_element_eV": 3.75, "the_same_with_no_atom_moved_eV": 4.02, "element_as": "N₂ molecules", "change_of_net_moment_muB": 1.0}, "structure": {"cell": {"a": 6.897, "b": 7.439, "c": 7.09, "beta": 104.86}, "sites": [["Sr", "2e", 0, 0.0387, 0.25], ["Sr", "4g", 0.2371, 0.3964, 0.9497], ["P", "2f", 0.5, 0.1313, 0.25], ["P", "4g", 0.3257, 0.2068, 0.5754], ["N", "2f", 0.5, 0.7004, 0.25], ["N", "4g", 0.1094, 0.283, 0.5694], ["N", "4g", 0.3267, 0.014, 0.0996], ["N", "4g", 0.3826, 0.2669, 0.3667]], "relaxed_in": "r²SCAN", "starting_structure": "a calculated one from the Open Quantum Materials Database"}, "ground_state": {"method": "r²SCAN", "program": "dft", "energy_above_hull_meV_per_atom": 0, "magnetic_order": "none"}, "notes_on_the_results": {"notes": ["Of the sites that DFT relaxed, the cheapest is N3.", "Relaxing moves the nearest atoms: 2 P by 0.03 Å inwards on average.", "The crystal's gap in r²SCAN is 3.73 eV, and the vacancy leaves 1.0 electrons in it, about 1.6 eV above the valence band, and 1.0 empty states in it, about 2.7 eV above the valence band. Further empty levels lie down to about 0.1 eV under the conduction band.", "A learned potential (PET-OMat) gave DFT its first guesses, and found no other low minimum by pushing the atoms around this vacancy. Also relaxed: N1, 0.01 eV higher (its largest move is N's 0.08 Å and its highest filled level lies about 1.8 eV above the valence band); N4, 0.26 eV higher (its largest move is N's 0.20 Å and its highest filled level lies about 1.8 eV above the valence band); N2, 0.39 eV higher (its largest move is Sr's 0.17 Å and its highest filled level lies about 2.8 eV above the valence band)."]}, "run_times": {"this_property": ["The learned potential PET-OMat, relaxations of a supercell with a vacancy (77 atoms, 4 defect positions): 2.4 min on 16 vCPUs (AMD EPYC).", "r²SCAN relaxation in a fixed cell, 4 runs (77 atoms, 8 k-points): from 86 s (9 steps) to 2.9 min (13 steps) on 4 vCPUs, summing to 7.5 min.", "r²SCAN relaxation in a fixed cell, 4 runs (77 atoms, 8 k-points, spin-polarised): from 6 s (5 steps) to 7 s (8 steps) on one H100 GPU, summing to 25 s.", "r²SCAN relaxation in a fixed cell (78 atoms, 8 k-points, 6 steps): 43 s on 16 vCPUs (Intel Xeon).", "r²SCAN single point, 10 runs: from 13 s (26 atoms, 24 k-points) to 2.6 min (77 atoms, 8 k-points, spin-polarised) on 4 vCPUs, summing to 16 min.", "r²SCAN single point, 4 runs (77 atoms, spin-polarised): from 4 s (8 k-points) to 6 s (18 k-points) on one H100 GPU, summing to 20 s.", "r²SCAN single point, 2 runs (77 atoms, 8 k-points, spin-polarised): 33 to 36 s each on 16 vCPUs.", "Together these used 2.7 vCPU-hours and 45 s of an H100.", "Its runs, timed or not, include those on the perfect crystal, but not any shared ones behind its element's energy."]}}